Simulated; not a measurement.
{"formula": "AuTeI", "space_group": "P2_1/c", "property": "Bader charges", "method": {"name": "r²SCAN+rVV10, with Bader's analysis of the density", "program": "our DFT code", "known_error": "In our tests on over 100 crystals, our DFT code's and VASP's mean charges of an element differed by 0.01 e in the median, and by about 0.3 e at most, in perchlorates, where our DFT code's match a calculation with all the electrons."}, "notes": ["A Bader charge is not an oxidation state: in a salt it's usually smaller, and in an alloy it also counts how the atoms share the space.", "Our own script averages the atoms' charges, and gives any maximum of the density on a bond between two like atoms of a non-metal or metalloid to those atoms.", "The values leave out spin–orbit coupling.", "The remaining notes are on the crystal's structure and ground state.", "With spin–orbit coupling a gap in r²SCAN+rVV10 is usually too narrow, so it needn't be nearer the real one than the gap without."], "caution": "The crystal's structure or ground state is in some doubt; see the notes after the results.", "values": {"mean_charges_e": {"Au": -0.13, "Te": 0.38, "I": -0.26}, "mean_basin_volumes_Å3": {"Au": 23.8, "Te": 31.8, "I": 42.8}}, "structure": {"cell": {"a": 7.282, "b": 7.672, "c": 7.309, "beta": 105.5}, "sites": [["Au", "4e", 0.0312, 0.1372, 0.2663], ["Te", "4e", 0.1764, 0.634, 0.9862], ["I", "4e", 0.3214, 0.0899, 0.1063]], "relaxed_in": "r²SCAN+rVV10", "starting_structure": "a measured one from the Crystallography Open Database"}, "ground_state": {"method": "r²SCAN+rVV10", "program": "our DFT code", "energy_above_hull_meV_per_atom": 0, "magnetic_order": "none"}, "notes_on_the_results": {"notes": ["The remaining notes are on the crystal's structure and ground state.", "In our tests on compounds of Rh, Ir, Pd, Pt or Au with oxygen or a halogen, so narrow a gap in r²SCAN+rVV10 was typically 45 to 65% narrower than HSE06's, which may itself be too wide."]}, "run_times": {"this_property": ["Our DFT code, r²SCAN+rVV10 single point with Bader charges (12 atoms, 5×5×5 k-mesh): 20 s on 16 vCPUs (AMD EPYC)."]}}